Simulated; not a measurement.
{"formula": "Sc3Zn9Ga2", "space_group": "Immm", "property": "plasma frequency and Fermi velocity", "method": {"name": "r²SCAN", "program": "The DFT code and BoltzTraP2 26.3.1", "known_error": "In our tests on 28 metals, its plasma frequencies missed the measured ones by 13% in the median and were mostly too high, most of all in the magnets Fe and FeSn, at 1.7 and 2.6 times the measured."}, "notes": ["BoltzTraP2 interpolated the bands from 2823 irreducible k-points. The sums over the Fermi surface are at 300 K, without spin–orbit coupling. The plasma frequency is Drude's, unscreened. All electrons are taken to have one mean free path λ, which isn't calculated. Correlations that make electrons heavier are left out."], "values": {"plasma_frequency_eV": 4.26, "rms_fermi_velocity_1e5_m_per_s": 5.34, "resistivity_times_mean_free_path_1e-16_ohm_m2": 15.7, "lowest_plasma_frequency_eV": 3.84, "highest_plasma_frequency_eV": 4.7, "resistivity_times_mean_free_path_along_best_axis_1e-16_ohm_m2": 13.1, "resistivity_times_mean_free_path_along_worst_axis_1e-16_ohm_m2": 19.7}, "structure": {"cell": {"a": 4.087, "b": 9.334, "c": 11.888}, "sites": [["Sc", "2a", 0, 0, 0], ["Sc", "4i", 0, 0, 0.2976], ["Zn", "2d", 0.5, 0, 0.5], ["Zn", "8l", 0, 0.2788, 0.1443], ["Zn", "8l", 0, 0.3709, 0.3447], ["Ga", "4h", 0, 0.1882, 0.5]], "relaxed_in": "r²SCAN", "starting_structure": "a calculated one from the Alexandria database"}, "ground_state": {"method": "r²SCAN", "program": "dft", "energy_above_hull_meV_per_atom": 57, "magnetic_order": "none"}, "notes_on_the_results": {"notes": ["The plasma frequency is 4.70 eV along a, 4.18 along b and 3.84 along c, with a root mean square of 4.26. On their own k-mesh, these sums have 0.39 states per eV and atom at the Fermi level.", "The resistivity times λ is 13.1 × 10⁻¹⁶ Ω m² along a, 15.6 along b and 19.7 along c, with a harmonic mean of 15.7."]}, "run_times": {"this_property": ["r²SCAN single point with band energies, 10 runs (14 atoms, 288 k-points): from 10 s (bands at 64 k-points) to 99 s (bands at 320 k-points) on 16 vCPUs, summing to 7.2 min.", "BoltzTraP2, band interpolation and Boltzmann transport, 5 runs (14 atoms): from 4 s (7 bands, 64 irreducible k-points) to 43 s (8 bands, 2,823 irreducible k-points) on 4 vCPUs (Intel Xeon), summing to 71 s.", "Together these used 2.0 vCPU-hours."]}}